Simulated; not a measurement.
{"formula": "Y3Pt2Zn3", "space_group": "P-62m", "property": "electric field gradients and quadrupole couplings", "method": {"name": "r²SCAN", "program": "dft", "known_error": "These runs use's own PAW data, which differ from the ground state's."}, "notes": ["The gradients are for atoms at rest. Vzz is the tensor's principal value of largest size. A coupling is the size of eQVzz/h, for the isotope's tabulated quadrupole moment Q (Stone, IAEA, INDC(NDS)-0833, 2021).", "Spin–orbit coupling is left out, which can move the gradients at and beside Pt. In our tests it moved some heavy elements' by next to nothing, and Bi's in Bi₂Se₃ by over half.", "We haven't compared a gradient at Pt with measurement, so the known error doesn't cover it."], "caution": "Some of these results are doubtful; see the notes after them.", "structure": {"cell": {"a": 7.15, "c": 3.797}, "sites": [["Y", "3f", 0.4021, 0, 0], ["Pt", "2d", "1/3", "2/3", 0.5], ["Zn", "3g", 0.7706, 0, 0.5]], "relaxed_in": "r²SCAN", "starting_structure": "a guess, made by putting other elements into a known structure and scaling its cell"}, "values": {"sites": {"Y": {"Vzz_1e21_V_per_m2": 7.64, "asymmetry": 0.42}, "Pt": {"Vzz_1e21_V_per_m2": 31.6, "asymmetry": 0.0, "Vzz_axis": "along c"}, "Zn": {"Vzz_1e21_V_per_m2": 5.08, "asymmetry": 0.58, "isotope": "67Zn", "quadrupole_coupling_size_MHz": 15.0, "highest_NQR_line_MHz": 4.24}}}, "ground_state": {"method": "r²SCAN", "program": "dft", "energy_above_hull_meV_per_atom": 96, "magnetic_order": "none"}, "notes_on_the_results": {"notes": ["By Löwdin's projections in the DFT code, Pt's d orbitals hold 9.10 electrons, and dxy + dx²−y² − (dxz + dyz)/2 − dz² is +0.04, with z along the axis of Vzz. These counts move charge from anions to cations, so they compare only between sites with like neighbours, and to about 0.03 electron. A positive imbalance makes Vzz more positive, but uneven p orbitals, which aren't counted, often outweigh it.", "The gradient at Pt is what is left of large parts that cancel.", "At Y and Zn, a coarser mesh of k-points may change the gradient by up to a quarter, or by 0.04 × 10²¹ V/m² where it is small."]}, "run_times": {"this_property": ["r²SCAN single point with electric field gradients (8 atoms, 3,168 k-points): 1.8 min on 4 vCPUs (Intel Xeon).", "r²SCAN single point with electric field gradients on a coarser k-mesh as a check (8 atoms, 1,377 k-points): 35 s on 4 vCPUs (Intel Xeon).", "r²SCAN single point (8 atoms, 637 k-points, spin-polarised): 82 s on 4 vCPUs (AMD EPYC).", "Together these used 15 vCPU-minutes."]}}